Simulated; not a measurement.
{"formula": "Y2(CO3)2(C2O4)·2H2O", "space_group": "Cmcm", "property": "surface energy and band edges", "of": {"face": "(0 1 0)", "termination": "half a plane of O, with C at 0.48 Å beneath it as cut"}, "method": {"name": "r²SCAN+rVV10 on a slab, with HSE06 for the band edges that are marked so", "program": "dft", "known_error": "In our tests on ten faces, ionisation energies were on average 0.4 eV off in HSE06 and 0.8 in r²SCAN, and up to 1.1 and 1.7 too low (MgO), and seven faces' affinities 0.3 and 0.4 eV off on average, and up to 0.9 and 1.2; the surface energy is untested."}, "notes": ["The band edges are the crystal's own, and leave out the face's states in the gap.", "The cut leaves half of one plane on each side, and a face that ends in a whole plane can have very different values.", "The slab is bare and stoichiometric. A learned potential (PET-OMat) chose its cut and starting positions, from which r²SCAN+rVV10 relaxed it, with its middle held. A reconstruction may have been missed.", "The remaining notes are on the crystal's structure and ground state.", "The gap in r²SCAN+rVV10 is typically 20 to 30% too narrow, by our tests."], "structure": {"cell": {"a": 14.932, "b": 7.771, "c": 9.49}, "sites": [["Y", "8e", 0.2076, 0, 0], ["H", "16h", 0.1001, 0.3954, 0.0042], ["C", "8f", 0, 0.099, 0.0069], ["C", "8g", 0.2241, 0.8071, 0.25], ["O", "8e", 0.3638, 0, 0], ["O", "8g", 0.1784, 0.9485, 0.25], ["O", "16h", 0.075, 0.171, 0.0118], ["O", "16h", 0.2468, 0.2548, 0.6309]], "relaxed_in": "r²SCAN+rVV10", "starting_structure": "a calculated one from the Materials Project", "slab": {"atoms": 220, "thickness_A": 19.4, "surface_cell": {"a": 9.49, "b": 14.93, "gamma": 90.0}}}, "values": {"surface_energy_J_per_m2": 0.44, "ionisation_energy_eV": 8.36, "electron_affinity_eV": 4.32, "ionisation_energy_hse06_eV": 9.27, "electron_affinity_hse06_eV": 3.85, "gap_at_face_eV": 3.56, "filled_surface_states_above_valence_top_eV": 0.48, "tensile_surface_stress_averaged_over_directions_N_per_m": 0.3, "outer_atoms_move_out_from_slab_middle_A": {"O": -0.41}}, "ground_state": {"method": "r²SCAN+rVV10", "program": "dft", "energy_above_hull_meV_per_atom": 4, "magnetic_order": "none"}, "notes_on_the_results": {"notes": ["The cut breaks 5.6 Y–O (2.37 Å) bonds per nm², besides 5.6 H···O (1.79 Å) hydrogen bonds, for the two new faces together.", "The remaining notes are on the crystal's structure and ground state.", "The crystal's relaxation began in space group C222_1 with 44 atoms in the primitive cell, and ended within 0.03 Å of the higher symmetry of space group Cmcm."]}, "run_times": {"this_property": ["The learned potential PET-OMat, first guess at the structure, which DFT may not use (44 atoms): 12 s on 4 vCPUs (AMD EPYC).", "The learned potential PET-OMat, screening and relaxations of candidate slabs, 6 runs: from 11 s (at most 128 atoms) to 19 min (at most 200 atoms, 8 faces) on 16 vCPUs (AMD EPYC), summing to 50 min.", "r²SCAN+rVV10 relaxation in a fixed cell, 4 runs (4 k-points, cell with vacuum): from 24 s (88 atoms, 7 steps) to 5.7 min (176 atoms, 15 steps) on 16 vCPUs, summing to 9.1 min.", "r²SCAN+rVV10 single point, 8 runs: from 7 s (44 atoms, 32 k-points) to 3.2 min (220 atoms, 6 k-points, cell with vacuum) on 16 vCPUs, summing to 6.5 min.", "r²SCAN+rVV10 single point with band energies, 2 runs: 7 s (44 atoms, 3×3×3 k-mesh, bands at 1 k-point) and 3.1 min (220 atoms, 6 k-points, bands at 12 k-points, cell with vacuum) on 16 vCPUs (Intel Xeon).", "r²SCAN+rVV10 single point with band energies (44 atoms, 16 k-points, bands at 1 k-point): 26 s on 4 vCPUs (Intel Xeon).", "HSE06 single point with band energies (44 atoms, 16 k-points, bands at 1 k-point): 41 s on 16 vCPUs (Intel Xeon).", "HSE06 single point (132 atoms, 2 k-points, cell with vacuum): 1.8 min on 16 vCPUs (AMD EPYC).", "Together these used 19 vCPU-hours.", "These runs were for 3 cuts of its faces together."]}}